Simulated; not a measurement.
{"formula": "La2O2(SO4)", "space_group": "C2/c", "property": "point defect", "of": {"defect": "C on O's site", "site": ["O", "8f", 0.0888, 0.3657, 0.7931]}, "method": {"name": "DD-RSH-CAM supercell at one k-point, with the atoms held where r²SCAN left them after a search in PBEsol, and corrected for its size", "program": "VASP 6.6.1, with our DFT code for the band gap and the permittivities, and pydefect 0.10.1 for the correction", "known_error": "Four deep acceptors' levels were 0.4 to 1.2 eV deeper than measured."}, "notes": ["In our tests on nine oxides of Zn, Cd or main-group metals, DD-RSH-CAM's gap was always wider than the measured one, by 0.7 eV on average. So this gap may be too wide, and levels may lie nearer one edge or both than is given.", "The remaining notes are on the crystal's structure and ground state.", "The gap in r²SCAN is typically 20 to 30% too narrow, by our tests."], "caution": "Some of these results are doubtful; see the notes after them.", "structure": {"cell": {"a": 14.409, "b": 4.288, "c": 8.389, "beta": 107.05}, "sites": [["La", "8f", 0.1673, 0.0057, 0.0836], ["S", "4e", 0, 0.442, 0.25], ["O", "8f", 0.001, 0.2387, 0.3941], ["O", "8f", 0.0888, 0.3657, 0.7931], ["O", "8f", 0.2473, 0.4869, 0.6236]], "relaxed_in": "r²SCAN", "starting_structure": "a calculated one from the Materials Project"}, "values": {"host_band_gap_eV": 8.55, "stable_charges": [4, 2, -1, -2], "further_charges_may_be_stable": true, "transition_levels": [{"charges": "+4/+2", "above_valence_band_eV": 3.19, "below_conduction_band_eV": 5.36}, {"charges": "+2/-1", "above_valence_band_eV": 4.31, "below_conduction_band_eV": 4.24}, {"charges": "-1/-2", "above_valence_band_eV": 4.77, "below_conduction_band_eV": 3.78}]}, "ground_state": {"method": "r²SCAN", "program": "our DFT code", "energy_above_hull_meV_per_atom": 0, "magnetic_order": "none"}, "notes_on_the_results": {"notes": ["Charges from +4 to −2 were calculated, in a supercell of 72 atoms whose images lie 9.6 Å apart. There, at one mean-value k-point, away from Γ, VASP relaxed 25 defect structures with PBEsol, and then, with r²SCAN, the best at each charge that the defect held. A relaxation stops, often at its first step in the second functional, once it is predicted to gain under 4 meV more in the first or 8 meV in the second, and that gain is counted. One that runs out of steps may have up to 50 meV left. The size correction (after Kumagai and Oba) uses a static permittivity of 10.3 to 17.3 by axis. Of three sites it is on the one that is lowest at a charge of −2, by 0.71 and 2.68 eV in PBEsol. Its other charges were started only there, and on another site its levels may differ.", "VASP then ran DD-RSH-CAM on seven of the defect's structures and on the perfect cell, with the atoms held. Those are the states that were stable in r²SCAN or might become so, and the hybrid hasn't tested any other charge. The valence-band top is the perfect cell's highest level, moved by r²SCAN's step from its k-point to the true top, and the gap of 8.6 eV is DD-RSH-CAM's by our DFT code. DD-RSH-CAM's share of exact exchange falls from 100% at short range to 28% at long range, which is the inverse of the crystal's electronic permittivity, and is half way between at 0.3 Å.", "As the Fermi level rises through the gap, the defect's charge goes from +4 to +2, then −1, then −2. (+4/+2) lies 3.19 eV above the valence-band top and 5.36 eV below the conduction-band bottom. It takes more than one electron at once (negative U), and there the charge +3 lies 0.23 eV higher. (+2/−1) lies 4.31 eV above the valence-band top and 4.24 eV below the conduction-band bottom. It takes more than one electron at once (negative U), and there the charge +1 lies 1.03 eV higher and 0 lies 0.11 eV higher. (−1/−2) lies 4.77 eV above the valence-band top and 3.78 eV below the conduction-band bottom.", "Counting from the valence-band top, the study from r²SCAN's energies, in HSE06's gap of 6.8 eV, has (+4/+2) at 1.99 eV; (+2/−1) at 3.14 eV; (−1/−2) at 3.58 eV. That puts (+4/+2) 4.80 eV, (+2/−1) 3.65 eV and (−1/−2) 3.22 eV below HSE06's conduction-band bottom.", "At a charge of −2, it has 1 S at 1.56 Å, where O had 1 S at 1.47 Å, and lies 0.5 Å off the site. At a charge of −1, with one unpaired electron and 65% of the atoms' spin on one C, it has 1 S at 1.62 Å, where O had 1 S at 1.47 Å, and lies 0.4 Å off the site. At a charge of +2, it has 2 O at 1.31 Å, where O had 1 S at 1.47 Å (of which 1 S is now 3.81 Å away), and lies 2.5 Å off the site, and 2 O atoms have moved 0.7 to 0.8 Å off their sites. At a charge of +4, it has 2 O at 1.26 Å, where O had 1 S at 1.47 Å (of which 1 S is now 1.87 Å away), and lies 0.8 Å off the site, and one O atom has moved 1.5 Å towards the defect's site.", "At a charge of +2, DD-RSH-CAM leaves a force of 2.2 eV/Å, net of any in the perfect cell, on an atom, so that state might gain up to some tenths of an eV by relaxing.", "Much of the conduction-band bottom lies on La, whose 4f levels r²SCAN misplaces, so the defect's levels are less sure than usual.", "No charge more positive than +4 was calculated, though it may reach one, so a level may be missing. At a charge of +2 it has moved so far that it is really an interstitial beside a vacancy. Only the nearest neighbours are listed, so longer bonds may be left out."]}, "run_times": {"this_property": ["Our DFT code, r²SCAN DFPT permittivity and Born charges with their ground state (18 atoms, 36 k-points, further k-points of its own for the field's response): 12 s on 16 vCPUs (AMD EPYC).", "Our DFT code, RPA@r²SCAN dielectric matrix at one q-point with its ground state (18 atoms, 3 k-points, 1,034 empty bands, 150 eV screening cutoff): 31 s on 16 vCPUs (AMD EPYC).", "Our DFT code, DD-RSH-CAM single point (18 atoms, 30 k-points): 64 s on 16 vCPUs (AMD EPYC).", "Our DFT code, DD-RSH-CAM's screened stand-in single point with band energies (18 atoms, 30 k-points, bands at 3 k-points): 1.7 min on 16 vCPUs (AMD EPYC).", "Our DFT code, r²SCAN single point (18 atoms, 36 k-points): 9 s on 4 vCPUs (AMD EPYC).", "Our DFT code, HSE06 single point with band energies (18 atoms, 30 k-points, bands at 3 k-points): 90 s on 16 vCPUs (AMD EPYC).", "Our DFT code, r²SCAN single point with band energies (18 atoms, 80 k-points, bands at 4 k-points): 16 s on 4 vCPUs (AMD EPYC).", "Our DFT code, r²SCAN DFPT Γ-point phonons, permittivity and Born charges with their ground state (18 atoms, 36 k-points, further k-points of its own for the field's response): 34 s on 16 vCPUs (AMD EPYC).", "pydefect, finite-size charge corrections, 36 runs: 1 to 4 s each on 4 vCPUs, summing to 92 s.", "Its runs, timed or not, include those on the perfect crystal, and the semilocal search for the defect's structures."]}}